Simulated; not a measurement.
{"formula": "Rb3Ho2ErTe6", "space_group": "C2/m", "property": "relaxed structure and formation energy", "method": {"name": "r²SCAN+rVV10", "program": "our DFT code"}, "notes": ["A learned potential took the relaxation's first steps, and DFT finished it. No distortion of lower symmetry was looked for, except any that an order of spins or orbitals brings, so the crystal may be unstable against one.", "The hull is built from a list of measured and predicted phases of these elements, in the same method. Most of those were relaxed by a learned potential and then loosely by DFT, which in a few left the potential's cell as it was.", "A label such as Rb1 counts that element's sites, in the structure's order.", "The formation energy is relative to bcc Rb, hcp Ho (taken without spin, though weak 5d moments would lower that metal by about 20 meV per atom in r²SCAN with 4f frozen), hcp Er (taken without spin, though weak 5d moments would lower that metal by about 20 meV per atom in r²SCAN with 4f frozen) and trigonal Te.", "Our list of phases has no other structure of this formula, so none was compared.", "Ho and Er are calculated as trivalent, with their 4f electrons held in the core, so those moments and levels are left out. Their PAW files are pslibrary's, regenerated with an added f projector that was set by agreement with VASP.", "Holding 4f in the core leaves false steps in formation energy from one lanthanide to the next. The energy above the hull mostly cancels these steps. A frozen 4f shell overstates the lanthanides' contraction. In our r²SCAN tests against measured cells, insulators' volumes were typically 2% too large with Pr or Nd and 1 to 2% too small with Dy to Tm, against 0.5% too large with Y, La or Lu.", "The gap in r²SCAN+rVV10 is typically 20 to 30% too narrow, by our tests."], "values": {"formation_energy_eV_per_atom": -1.638, "energy_above_hull_meV_per_atom": 0, "band_gap_eV": 1.6, "gap_is_direct": false, "least_direct_gap_eV": 2.24, "density_g_per_cm3": 5.81, "volume_Å3_per_atom": 36.21, "magnetic_order_without_4f_moments": "none", "dimensions_of_bonding": 3, "is_polar": false, "nearest_neighbours_Å": {"Er–Te": 3.07, "Ho–Te": 3.08, "Rb–Te": 3.6}, "neighbours": {"Rb1": "6 Te (4 at 3.60 and 2 at 3.61 Å) [RbTe₆ octahedron, angles 76 to 104°]", "Rb2": "6 Te (4 at 3.60 and 2 at 3.61 Å) [RbTe₆ octahedron, angles 76 to 104°]", "Ho": "6 Te at 3.08 Å [HoTe₆ octahedron]", "Er": "6 Te at 3.07 Å [ErTe₆ octahedron]", "Te1": "1 Er at 3.07 Å, 2 Ho at 3.08 Å and 3 Rb (2 at 3.60 and 1 at 3.61 Å)", "Te2": "1 Er at 3.07 Å, 2 Ho at 3.08 Å and 3 Rb (2 at 3.60 and 1 at 3.61 Å)"}, "lowest_mixture_of_other_formulas": [{"formula": "RbHoTe2", "space_group": "R-3m", "share_of_atoms": 0.667, "formation_energy_eV_per_atom": -1.641, "structure_is_by_analogy": true}, {"formula": "RbErTe2", "space_group": "R-3m", "share_of_atoms": 0.333, "formation_energy_eV_per_atom": -1.63, "structure_is_by_analogy": true}], "energy_above_that_mixture_meV_per_atom": 0}, "structure": {"cell": {"a": 7.715, "b": 13.362, "c": 8.813, "beta": 106.97}, "sites": [["Rb", "2a", 0, 0, 0], ["Rb", "4g", 0, 0.333, 0], ["Ho", "4h", 0, 0.1666, 0.5], ["Er", "2d", 0, 0.5, 0.5], ["Te", "4i", 0.2345, 0, 0.7005], ["Te", "8j", 0.233, 0.3338, 0.7004]], "relaxed_in": "r²SCAN+rVV10", "before_relaxation": {"source": "a calculated one from the Alexandria database", "space_group": "C2/m", "cell": {"a": 7.804, "b": 13.517, "c": 8.939, "beta": 106.92}, "sites": [["Rb", "2a", 0, 0, 0], ["Rb", "4g", 0, 0.3331, 0], ["Ho", "4h", 0, 0.1666, 0.5], ["Er", "2d", 0, 0.5, 0.5], ["Te", "4i", 0.2337, 0, 0.6983], ["Te", "8j", 0.2323, 0.3338, 0.6982]]}}, "notes_on_the_results": {"notes": ["Through its 6 Te, Ho shares edges with 3 Ho and 3 Er. Through its 6 Te, Er shares edges with 6 Ho. That count leaves out Rb.", "No moments survive from a start with parallel spins.", "The band gap is indirect, from Γ to the zone-boundary point k = (0, 1, 0). The least direct gap lies at a point near k = (0, 0.85, 0). The calculation leaves out spin–orbit coupling, which may narrow its gap. In our tests on 257 tellurides, it took 0.2 eV off the gap in the median, and up to 0.6. Here k is in the reciprocal axes of the conventional cell.", "A further run with spin–orbit coupling gave no result, since in it the electrons did not reach self-consistency."], "on_the_method": {"known_error": "On compounds with a large volume per atom in our tests, it missed measured formation enthalpies by 0.06 eV per atom and volumes by 1.7% on average. Its competing phases and elements may have used any of our builds. Put on one zero, their energies agreed within 0.13 meV per atom in nine of ten, but about one magnetic run in fifty ended in another state."}}, "run_times": {"relaxation_and_ground_state": ["The learned potential PET-OMat, first guess at the structure, which DFT may not use (12 atoms): 7 s on 4 vCPUs (AMD EPYC).", "Our DFT code, r²SCAN+rVV10 single point (12 atoms, 3×3×3 k-mesh, spin-polarised): 34 s on 4 vCPUs (Intel Xeon).", "Our DFT code, r²SCAN+rVV10 relaxation, 2 runs (12 atoms): 18 s (3×3×3 k-mesh, 5 steps) and 22 s (100 k-points, 2 steps) on 16 vCPUs (Intel Xeon).", "Our DFT code, r²SCAN+rVV10 single point with band energies, 3 runs (12 atoms, 3×3×3 k-mesh): from 16 s (bands at 52 k-points) to 19 s (bands at 31 k-points) on 16 vCPUs (Intel Xeon), summing to 54 s."]}}